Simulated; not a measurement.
{"formula": "LaRhO3", "space_group": "Pnma", "property": "Seebeck coefficient against doping and temperature", "of": {"carriers": "holes"}, "method": {"name": "Boltzmann equation at a constant relaxation time, on HSE06's bands with spin–orbit coupling, as our own script fitted them to its levels and r²SCAN's", "program": "The DFT code and BoltzTraP2 26.3.1", "known_error": "In our tests on 16 doped crystals with gaps under 1 eV in r²SCAN, it missed 66 measured coefficients by 20 μV/K in the median, and nine in ten by under 70."}, "notes": ["BoltzTraP2 interpolated the bands from 254 k-points that symmetry leaves distinct, and misses further points near the edges by about 3 meV.", "Each mass is that of one parabolic band with as many holes and the same conductivity or Seebeck coefficient.", "The values without an axis are for grains of all orientations side by side.", "While one sign of carrier conducts, the coefficient depends on how the relaxation time changes with energy, and not on its length. The second set of values has scattering in proportion to the density of states, which in doped crystals missed measurements by more, nearly always falling short, and sometimes had the wrong sign.", "Doping only moves the Fermi level in the static crystal's bands, which is crude at 10²¹ per cm³. Phonon drag and polarons are left out, and whether the crystal can be so doped or so heated isn't calculated."], "caution": "Some of these results are doubtful; see the notes after them.", "values": {"net_doping_per_cm3": [1e+18, 1e+19, 1e+20, 1e+21], "seebeck_coefficient_microvolt_per_K": {"300 K": [600, 402, 214, 81], "600 K": [713, 515, 321, 155], "900 K": [786, 588, 391, 209]}, "seebeck_coefficient_with_scattering_by_density_of_states_microvolt_per_K": {"300 K": [534, 338, 154, 20], "600 K": [631, 433, 238, 66], "900 K": [694, 496, 299, 115]}, "seebeck_coefficient_by_axis_microvolt_per_K": {"a": {"300 K": [601, 404, 218, 90], "600 K": [727, 529, 335, 171], "900 K": [805, 607, 410, 228]}, "b": {"300 K": [604, 406, 218, 77], "600 K": [708, 510, 315, 143], "900 K": [772, 573, 377, 191]}, "c": {"300 K": [589, 392, 204, 80], "600 K": [712, 514, 321, 164], "900 K": [796, 597, 402, 223]}}, "conductivity_over_relaxation_time_1e18_per_ohm_m_s": {"300 K": [0.012, 0.12, 1.2, 10], "600 K": [0.01, 0.1, 0.99, 8.4], "900 K": [0.0077, 0.077, 0.76, 6.8]}, "conductivity_over_relaxation_time_by_axis_1e18_per_ohm_m_s": {"a": {"300 K": [0.0084, 0.084, 0.82, 7.3], "600 K": [0.0072, 0.072, 0.71, 6.4], "900 K": [0.006, 0.06, 0.59, 5.5]}, "b": {"300 K": [0.02, 0.2, 1.9, 17], "600 K": [0.016, 0.16, 1.6, 13], "900 K": [0.012, 0.12, 1.2, 10]}, "c": {"300 K": [0.009, 0.09, 0.85, 6.3], "600 K": [0.0068, 0.068, 0.66, 5.6], "900 K": [0.0053, 0.053, 0.53, 4.8]}}, "fermi_level_below_the_valence_band_top_eV": {"300 K": [-0.11, -0.05, 0.01, 0.13], "600 K": [-0.3, -0.18, -0.05, 0.1], "900 K": [-0.51, -0.33, -0.15, 0.04]}, "conductivity_mass_in_electron_masses": {"300 K": [2.3, 2.3, 2.3, 2.8], "600 K": [2.8, 2.8, 2.9, 3.4], "900 K": [3.7, 3.7, 3.7, 4.2]}, "seebeck_mass_in_electron_masses": {"300 K": [2.3, 2.3, 2.3, 2.8], "600 K": [2.7, 2.8, 2.8, 3.2], "900 K": [3.2, 3.2, 3.2, 3.5]}, "highest_power_factor_over_relaxation_time_1e10_W_per_m_K2_s": {"300 K": 6.7, "600 K": 20, "900 K": 30}, "doping_at_that_power_factor_per_cm3": {"300 K": 4e+20, "600 K": 1e+21, "900 K": 1e+21}, "seebeck_coefficient_at_that_power_factor_microvolt_per_K": {"300 K": 120, "600 K": 155, "900 K": 209}, "gap_of_these_bands_eV": 2.12}, "structure": {"cell": {"a": 5.751, "b": 7.904, "c": 5.516}, "sites": [["La", "4c", 0.0616, 0.25, 0.4843], ["Rh", "4a", 0, 0, 0], ["O", "4c", 0.4759, 0.25, 0.5966], ["O", "8d", 0.2004, 0.5493, 0.6951]], "relaxed_in": "r²SCAN", "starting_structure": "a measured one from the Crystallography Open Database"}, "ground_state": {"method": "r²SCAN", "program": "dft", "energy_above_hull_meV_per_atom": 0, "magnetic_order": "none"}, "notes_on_the_results": {"notes": ["The bands are r²SCAN's, corrected by a fit to HSE06's own levels at 50 k-points. Near the edges the fit misses a point that is left out of it by about 9 meV, on average.", "The bands have a gap of 2.12 eV, against a gap of 0.83 eV in r²SCAN with spin–orbit coupling. HSE06 places f bands only roughly, so these results would be unreliable if the narrow f bands of La lay near a band edge, which this calculation doesn't tell.", "Within 0.3 eV of their top, the valence bands have maxima at Γ (one valley), at Γ (one valley, 0.17 eV lower) and at the zone-boundary point k = (0.5, 0, 0.5) (one valley, 0.24 eV lower). Here k is in the reciprocal axes of the conventional cell. Near the conduction band's bottom the fit misses one of HSE06's own levels by 25 meV. Valleys with a barrier of under 15 meV between them count as one.", "The highest power factor is sought among the dopings of 10¹⁷ to 10²¹ per cm³ that give the coefficient the carriers' own sign, and leave the Fermi level within 0.5 eV of the gap. At 600 and 900 K it is still rising at one of those limits.", "The remaining notes are on the crystal's structure and ground state.", "Learned potentials relaxed some other structures of this formula and put them higher, and DFT didn't calculate them, so one may still be lower.", "In our tests on compounds of Rh, Ir, Pd, Pt or Au with oxygen or a halogen, so narrow a gap in r²SCAN was typically 45 to 65% narrower than HSE06's, which may itself be too wide."]}, "run_times": {"this_property": ["r²SCAN+SOC single point with band energies, 7 runs (20 atoms, 72 k-points): from 20 s (bands at 8 k-points) to 83 s (bands at 68 k-points) on 16 vCPUs (AMD EPYC), summing to 5.8 min.", "Gaussian-process model of a hybrid's correction to the bands, 4 runs: 2 to 4 s each on 4 vCPUs (AMD EPYC), summing to 12 s.", "HSE06+SOC single point with band energies, 7 runs (20 atoms, 3×3×3 k-mesh, bands at 6 k-points, light settings): 93 s to 1.9 min each on 32 vCPUs (AMD EPYC), summing to 12 min.", "BoltzTraP2, band interpolation and Boltzmann transport (20 atoms, 16 bands, 254 irreducible k-points): 8 s on 4 vCPUs (AMD EPYC).", "BoltzTraP2, band interpolation and search for valleys (20 atoms, 16 bands, 254 irreducible k-points): 4 s on 4 vCPUs (AMD EPYC).", "Together these used 8.1 vCPU-hours."]}}